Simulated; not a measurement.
{"formula": "Li2PuI6", "space_group": "P-31m", "property": "orbital make-up of the electronic states", "method": {"name": "r²SCAN+rVV10, with Löwdin's projections of the states", "program": "our DFT code", "known_error": "In our tests on 61 crystals, our DFT code and VASP agreed within 0.05 eV on a centre and 1 point on a share nine times in ten, but another choice of orbitals often changes a share by 10 to 60% of itself, and typically moves a centre by 0.1 eV, or by 0.3 for an early metal's d and 0.7 for a metal's p."}, "notes": ["Our DFT code projects the states on free atoms' orbitals, made orthogonal by Löwdin's method, and our own script averages over energy, so counts and shares are approximate.", "A shell's centre is the mean energy of the middle 80% of its filled states, over all its element's atoms, and its marks are the means around their 10% and 90% points. Its count includes its share of the bonds, so a formally empty shell has one too.", "Energies are from the valence-band top, and states are counted down to −12 eV, or −17 for Pu 6d and I 5p. A shell may have gaps between its marks, so its centre is a mean and needn't be a level. Weight in a distant band can pull a mark far out, and the centre too.", "In reality the 5f states of Pu are much changed by spin–orbit coupling and by correlation, which are left out, so their figures are only a rough guide.", "The shares of the highest filled and the lowest empty state are means over any states that are degenerate with them. Those within 0.3 eV can differ, since a flatter band nearby can outweigh that state.", "The rest of the states lies in shells that aren't named, such as most elements' outer s, or in no orbital, as between the atoms. Most metals' empty p shells aren't projected on, so their neighbours' counts and shares take in part of that weight.", "The d shell of Pu is wide enough to take in part of the neighbours' states, so its weight in the filled states can be too high.", "These states are calculated without spin–orbit coupling, which would split I 5p.", "The remaining notes are on the crystal's structure and ground state.", "A partly filled 5f shell has several states in r²SCAN, and a calculation can end in one that is up to 0.1 eV per atom above the lowest, with another gap and another ranking of the magnetic orders.", "r²SCAN puts the filled 5f levels of plutonium too high and the empty ones too low, so the real gap may be much wider than r²SCAN's, as it was by 1.5 to 2 eV in our tests of three dioxides.", "r²SCAN+rVV10 can choose the wrong magnetic order, or give one to a crystal that really has none."], "caution": "The crystal's structure or ground state is in some doubt; see the notes after the results.", "structure": {"cell": {"a": 7.348, "c": 6.873}, "sites": [["Li", "2c", "1/3", "2/3", 0], ["Pu", "1a", 0, 0, 0], ["I", "6k", 0.3347, 0, 0.2491]], "relaxed_in": "r²SCAN+rVV10", "starting_structure": "a calculated one, made by putting other elements into a structure from the Materials Project or the Crystallography Open Database and relaxing it with the learned potential PET-OMat"}, "values": {"filled_shells": {"Pu 6d": {"electrons_per_atom": 2.4, "centre_eV": null, "lower_mark_eV": null, "upper_mark_eV": -1.1}, "Pu 5f": {"electrons_per_atom": 5.1, "centre_eV": -1.26, "lower_mark_eV": -1.9, "upper_mark_eV": -0.3}, "I 5p": {"electrons_per_atom": 5.3, "centre_eV": -1.36, "lower_mark_eV": -2.6, "upper_mark_eV": -0.3}}, "shares_within_0.3_eV_of_the_valence_band_top_percent": {"I 5p": 84, "Pu 5f": 15, "Pu 6d": 1, "the rest": 1}, "shares_within_0.3_eV_of_the_conduction_band_bottom_percent": {"Pu 5f": 79, "I 5p": 20, "the rest": 1}, "shares_of_the_highest_filled_state_percent": {"I 5p": 55, "Pu 5f": 44, "the rest": 1}, "shares_of_the_lowest_empty_state_percent": {"Pu 5f": 91, "I 5p": 8, "the rest": 1}}, "ground_state": {"method": "r²SCAN+rVV10", "program": "our DFT code", "energy_above_hull_meV_per_atom": 4, "magnetic_order": "antiferromagnetic"}, "notes_on_the_results": {"notes": ["Part of Pu 6d lies far down, among the s bands, which pull its lower mark down to −11.5 eV, and can pull its centre too, which comes out at −3.57 eV, so neither is given as a value.", "The remaining notes are on the crystal's structure and ground state.", "The ground state's moments on plutonium are the spins alone, without the orbital moments that spin–orbit coupling brings. The real moments on plutonium, and their order, may be quite different, or they may vanish.", "In its magnetic order, a distortion strains the crystal by up to 1.0% and shifts atoms by up to 0.03 Å, which is averaged out in the structure that is given."]}, "run_times": {"this_property": ["Our DFT code, r²SCAN+rVV10 single point with density of states (18 atoms, 80 k-points, 324-point k-mesh for the density of states, spin-polarised): 2.9 min on 16 vCPUs (Intel Xeon)."]}}